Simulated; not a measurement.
{"material": "amorphous Ge₃₅Ga₇Se₅₈", "family": "infrared chalcogenide glasses", "design": {"base": "Se", "second": "Ga", "second_percent": 7, "third": "Ge", "third_percent": 35, "fourth": null, "fourth_percent": 0}, "nominal_atomic_percent": {"Ga": 7.0, "Ge": 35.0, "Se": 58.0}, "method": "One cell of this glass, which learned potentials quenched from the melt and DFT then relaxed. One cell's values scatter about the glass's. The melts were cooled under a load, which was chosen to bring six trial glasses near their measured densities. So fast a quench leaves more disorder than a real glass has, and the composition may really crystallise or unmix. VASP then calculated the cells in r²SCAN+rVV10 at one k-point, without spin. A cell counts as relaxed if no force is over 0.15 eV/Å. A learned potential proposes how the ions follow a strain or a field, and directions in which it slides are pinned. That can leave one cell's modulus a fifth too high. The moduli are Voigt's averages, an upper bound. Neighbours are counted within 0.4 Å of the sum of their covalent radii but not across four-membered rings, and their means are over the atoms. The mean bond length averages each kind of bond's median. The formation energy is from the elements' crystals and molecules, whose runs had their own cutoff and k-meshes, with no correction. The electrons' responses are plain r²SCAN's. The spectrum is of independent electrons on a finer mesh, with the empty bands raised by HSE06's shift. Tauc's line is fitted where α is 100,000 to 400,000 per cm. The index is at 1550 nm, from that spectrum alone. The index leaves out the defects' absorption, below the Tauc gap or under 0.25 eV in r²SCAN. A nearly gapless cell's index can be a fifth from the others'.", "check_against_measurements": {"summary": "Against measurements on chalcogenide films and glasses, this method's mean error, and its root-mean-square error in a change, were: density 3% low and 4% (32 cases, and 1 with no value); Young's modulus 14% low and 20% (32 cases); index 7% high and 11% (18 cases); dielectric constant κ 4% high and 24% (8 cases, and 2 with no value); Tauc gap 22% low and 29% (27 cases). Over amorphous materials of all sorts, they were 1% high and 2% for 50 bond lengths, and 1% high and 13% for 53 coordination numbers. Between like materials the Tauc gap did no better than predicting no change. There were too few cases to judge dielectric constant κ. No formation energy or thermal conductivity was compared.", "properties": {"density": {"bar": "met", "least_change_taken_as_resolved": "10%"}, "Young's modulus": {"bar": "missed, with an error in a change of 20%, against a bar of 13% and 44% for predicting no change", "least_change_taken_as_resolved": "22%"}, "refractive index": {"bar": "missed, with an error in a change of 11%, against a bar of 3.5% and 22% for predicting no change", "least_change_taken_as_resolved": "13%"}, "mean bond length": {"bar": "missed, with an error in a change of 2.7% among films, against a bar of 2% and 22% for predicting no change", "least_change_taken_as_resolved": "4%"}, "mean coordination number": {"bar": "missed, with an error in a change of 13% (15% among films), against a bar of 10% and 69% for predicting no change", "least_change_taken_as_resolved": "17%"}}, "failed": {"Tauc gap, between like materials": "an error in a change of 29%, against a bar of 9% and 24% for predicting no change"}}, "atoms_in_the_cell": {"Ga": 8, "Ge": 35, "Se": 58}, "density_g_per_cm3": 4.624, "youngs_modulus_gpa": 24.758, "mean_coordination": 2.95, "mean_bond_length_angstrom": 2.481, "formation_energy_ev_per_atom": -0.25, "static_dielectric_constant": 16.785, "refractive_index": 2.913, "tauc_gap_ev": 1.241, "bulk_modulus_gpa": 18.993, "shear_modulus_gpa": 9.65, "electronic_dielectric_constant": 8.161, "hse06_gap_between_levels_at_gamma_ev": 1.5, "failures": [], "structure_from_the_learned_potential": {"cubic_cell_side_angstrom": 13.997, "positions_angstrom": {"Ga": [[9.988, 10.421, 7.564], [4.439, 2.374, 12.715], [12.985, 4.091, 6.796], [10.827, 13.127, 13.642], [7.324, 11.519, 5.313], [0.671, 2.677, 12.091], [5.106, 4.762, 6.098], [5.393, 5.89, 13.69]], "Ge": [[11.939, 9.638, 13.288], [5.106, 12.817, 0.404], [7.12, 3.507, 8.39], [2.815, 10.553, 8.899], [0.649, 12.865, 4.067], [12.441, 0.293, 6.566], [6.956, 7.884, 6.611], [6.004, 10.972, 8.62], [13.113, 11.88, 9.785], [7.886, 5.135, 11.315], [2.847, 2.585, 9.815], [7.302, 2.935, 4.15], [3.459, 13.63, 2.746], [9.366, 8.121, 12.567], [6.814, 6.468, 3.251], [8.435, 13.602, 2.377], [2.212, 4.466, 8.267], [7.524, 13.709, 11.624], [12.182, 1.938, 1.361], [4.067, 8.407, 1.883], [13.962, 4.865, 0.251], [7.742, 13.458, 8.893], [3.428, 13.369, 11.051], [5.288, 1.311, 4.487], [13.935, 7.773, 2.361], [12.307, 5.32, 3.297], [2.131, 1.58, 5.692], [8.348, 2.861, 0.113], [1.429, 10.612, 0.88], [13.955, 10.838, 6.765], [9.754, 13.64, 6.245], [1.88, 8.333, 12.665], [0.331, 5.518, 9.662], [10.148, 2.929, 10.1], [7.737, 10.841, 13.525]], "Se": [[7.034, 13.619, 6.505], [6.791, 12.041, 3.04], [5.776, 12.047, 11.945], [4.962, 1.542, 10.406], [8.2, 4.6, 2.689], [11.559, 4.516, 1.167], [9.197, 1.409, 3.766], [7.946, 2.765, 11.6], [12.624, 2.145, 8.118], [13.49, 7.819, 13.955], [1.101, 13.056, 1.762], [9.722, 11.142, 5.265], [9.984, 9.258, 0.604], [13.046, 11.202, 4.625], [10.036, 12.602, 8.647], [10.517, 12.588, 1.956], [11.883, 7.656, 3.539], [4.106, 5.855, 8.016], [0.322, 12.996, 7.742], [12.368, 9.813, 8.207], [3.307, 0.461, 13.604], [8.611, 8.699, 8.309], [1.354, 4.12, 6.057], [3.839, 10.464, 0.355], [5.711, 3.564, 0.393], [11.274, 8.673, 11.236], [11.148, 1.437, 13.165], [7.589, 4.474, 6.112], [8.887, 1.742, 8.252], [4.653, 5.827, 3.988], [1.152, 0.977, 10.446], [1.869, 9.497, 6.964], [9.029, 5.173, 9.236], [4.569, 9.193, 9.62], [3.958, 12.559, 8.376], [2.768, 3.99, 11.837], [8.133, 8.035, 4.406], [1.302, 11.038, 10.685], [3.084, 6.607, 0.258], [4.667, 2.399, 6.597], [7.408, 0.514, 0.393], [5.683, 10.071, 6.239], [3.081, 2.077, 3.379], [0.585, 2.409, 0.476], [13.067, 4.291, 11.338], [12.71, 6.094, 8.052], [9.362, 5.8, 13.021], [7.358, 9.054, 11.89], [2.799, 12.627, 4.965], [1.602, 9.235, 3.046], [11.459, 3.946, 4.948], [0.696, 5.519, 2.829], [6.596, 7.506, 1.08], [1.25, 7.538, 10.424], [13.688, 1.012, 4.513], [9.371, 12.063, 12.02], [5.728, 6.002, 11.309], [12.855, 11.781, 13.201]]}}, "structure_relaxed_by_dft": {"cubic_cell_side_angstrom": 14.024, "positions_angstrom": {"Ga": [[10.036, 10.516, 7.631], [4.338, 2.418, 12.83], [13.04, 4.021, 6.799], [10.801, 13.076, 13.711], [7.339, 11.542, 5.336], [0.646, 2.685, 12.05], [5.114, 4.814, 6.072], [5.279, 5.812, 13.74]], "Ge": [[11.889, 9.674, 13.301], [5.126, 12.905, 0.431], [6.986, 3.62, 8.427], [2.847, 10.575, 8.953], [0.666, 12.774, 4.042], [12.475, 0.169, 6.578], [7.003, 7.917, 6.621], [6.059, 10.972, 8.701], [13.232, 12.048, 9.83], [7.894, 5.142, 11.501], [2.899, 2.626, 9.836], [7.3, 3.003, 4.115], [3.422, 13.618, 2.688], [9.298, 8.192, 12.584], [6.824, 6.456, 3.201], [8.398, 13.627, 2.416], [2.25, 4.483, 8.274], [7.551, 13.792, 11.612], [12.303, 1.942, 1.44], [4.148, 8.462, 1.913], [0.042, 4.879, 0.204], [7.723, 13.567, 8.884], [3.513, 13.403, 11.035], [5.33, 1.309, 4.53], [13.905, 7.796, 2.271], [12.336, 5.308, 3.288], [2.164, 1.457, 5.781], [9.017, 2.557, 0.146], [1.507, 10.627, 0.668], [14.011, 10.839, 6.804], [9.822, 13.688, 6.22], [1.778, 8.368, 12.761], [0.355, 5.532, 9.68], [10.077, 2.931, 10.146], [7.694, 10.911, 13.504]], "Se": [[7.058, 13.686, 6.474], [6.813, 11.978, 3.045], [5.782, 12.14, 11.936], [4.984, 1.584, 10.494], [8.238, 4.632, 2.632], [11.664, 4.473, 1.118], [9.207, 1.465, 3.725], [8.014, 2.771, 11.84], [12.509, 2.088, 8.082], [13.394, 7.762, 13.893], [1.084, 13.053, 1.725], [9.753, 11.198, 5.318], [9.914, 9.373, 0.586], [13.07, 11.142, 4.654], [10.06, 12.749, 8.659], [10.516, 12.628, 2.007], [11.848, 7.639, 3.463], [4.068, 5.953, 7.95], [0.454, 12.988, 7.734], [12.405, 9.929, 8.307], [3.266, 0.403, 13.606], [8.737, 8.671, 8.252], [1.388, 3.967, 6.079], [3.964, 10.516, 0.344], [5.518, 3.565, 0.491], [11.196, 8.767, 11.229], [11.216, 1.389, 13.219], [7.584, 4.546, 6.135], [8.741, 1.838, 8.288], [4.656, 5.742, 3.901], [1.173, 1.011, 10.402], [1.899, 9.493, 7.028], [9.005, 5.202, 9.4], [4.58, 9.199, 9.691], [4.041, 12.56, 8.4], [2.718, 4.025, 11.853], [8.053, 8.104, 4.344], [1.343, 11.094, 10.754], [3.021, 6.718, 0.299], [4.734, 2.442, 6.633], [7.462, 0.563, 0.428], [5.716, 10.09, 6.294], [3.063, 2.01, 3.459], [0.612, 2.386, 0.422], [13.067, 4.332, 11.36], [12.803, 6.074, 8.006], [9.366, 5.913, 13.168], [7.294, 9.1, 11.874], [2.831, 12.434, 4.848], [1.515, 9.333, 2.869], [11.525, 3.887, 4.921], [0.687, 5.566, 2.827], [6.514, 7.493, 1.038], [1.238, 7.564, 10.476], [13.798, 0.93, 4.563], [9.382, 12.104, 12.012], [5.714, 5.952, 11.367], [12.87, 11.793, 13.319]]}}, "run_times": ["melt and quench on a learned NEP in LAMMPS, and an anneal on PET-MAD-S 1.6, 6 runs (96 to 101 atoms): 868 to 971 s each on 4 vCPUs (Intel Xeon).", "r²SCAN+rVV10 relaxation in VASP, 6 runs (96 to 101 atoms): 441 to 1,536 s each on 16 vCPUs (AMD EPYC, Intel Xeon).", "r²SCAN response to a field in VASP, 4 runs (96 to 101 atoms): 1,133 to 2,380 s each on 16 vCPUs (AMD EPYC, Intel Xeon).", "r²SCAN+rVV10 force constants in VASP, 4 runs (96 to 101 atoms): 408 to 703 s each on 16 vCPUs (AMD EPYC, Intel Xeon).", "r²SCAN+rVV10 elastic constants in VASP, 6 runs (96 to 101 atoms): 659 to 1,231 s each on 16 vCPUs (AMD EPYC, Intel Xeon).", "HSE06 levels in VASP, 4 runs (96 to 101 atoms): 119 to 208 s each on 16 vCPUs (AMD EPYC, Intel Xeon).", "r²SCAN optical spectrum in VASP, 4 runs (96 to 101 atoms): 327 to 1,011 s each on 16 vCPUs (AMD EPYC, Intel Xeon)."]}